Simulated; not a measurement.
{"material": "amorphous Si₀.₆La₀.₄O₁.₈ on monolayer MoS₂", "family": "amorphous insulators on monolayer channels", "design": {"channel": "MoS2", "host": "Si", "guest": "La", "share": 0.4, "nitrogen": 0}, "what": "one periodic stack of amorphous Si₀.₆La₀.₄O₁.₈ and monolayer MoS₂, with two interfaces", "formula": "La16Mo12H8O76S24Si24", "method": "A stack is periodic, with one perfect trigonal prismatic sheet of 12 formula units between the two faces of a film of the insulator. The film was melted and quenched alone by the learned potential PET-MAD, with every mass set to 25 u, and four hydrogens on each face, which extra anions balance (two H₂O in an oxide). Restraints kept it within 21 Å, the anions apart, and each hydrogen on an anion near its face. That potential, with D3's dispersion, laid the sheet on the film and set the stack's height. Then r²SCAN+rVV10 relaxed its atoms for up to about eight steps at Γ, and r²SCAN at one other k-point lined up the sheet and the film's middle by the potentials at their atoms. The insulator's edges are medians over 6 cells of the glass alone, which PET-MAD quenched and r²SCAN relaxed. They are from PBE0 with 1/ε∞ of exact exchange, in one snapshot of PET-MAD's zero-point and 300 K vibrations. The sheet is cut from the 2H crystal, as r²SCAN+rVV10 relaxes that. Its edges are the free sheet's in HSE06, each moved as spin–orbit coupling moves r²SCAN's. The code is our DFT code, but for the crystal, the spin–orbit shifts and the glass's ε∞, which are VASP's.", "check_against_measurements": {"summary": "This method failed its check, against 20 barriers for holes by photoemission on MoS₂ and WS₂ of one or more layers. A change of insulator was 1.31 eV off (root mean square), where 0.5 was allowed and predicting no change gives 1.28. The values were 1.0 eV off, and the worst, one each of TiO₂ and ZnO, 2.5 eV. Three changes of channel on silica were 0.95 eV off, against 0.57. Six conduction edges by internal photoemission were from 0.4 eV too low to 1.4 eV too high. These figures are from before hydrogen was tethered to the anions in the melt. The channel's gap, which the barrier for electrons subtracts, is unchecked, as are the density, the permittivity and the bonds.", "properties": {}}, "caveats": ["The barriers rest on the dipoles of the film's faces, which the potential and the assumed amount of hydrogen set, and the standard errors leave that out. The potential feels no long-range field, and nothing keeps a film unpolarised. So a stack's barriers are for the film's middle, between faces whose own can differ by 2 eV. An insulator that is grown on a sheet may meet it quite differently, and its screening of the sheet's gap isn't included.", "A stack has a gap if r²SCAN gives it over 0.3 eV at its one k-point. The others are averaged in, and the mean is unsound if they are the majority.", "By our own rule, a cell is partly crystallised if its cations' strongest Bragg peak is over half a perfect crystal's. Glassy ones have 0.15 to 0.4 of it, and some lie between.", "The hybrid's gaps of these glasses can miss those of real films by about 2 eV either way. Silica's is 9.9 eV against a measured 8.9 (Afanas'ev and Stesmans, 2000).", "The quick quench leaves defects in some films, such as molecules of water, or silicon with under four anions."], "against_photoemission": "This very pair wasn't compared. In the check's SiO₂ on monolayer MoS₂, the insulator's conduction edge over the channel's valence edge is 1.41 eV above one group's measured value. In the check's SiO₂ on multilayer MoS₂, the insulator's conduction edge over the channel's valence edge is 0.97 eV above one group's measured value. This design may miss by another amount.", "this_stack": {"electron_barrier_ev": 3.411, "hole_barrier_ev": 1.855, "r2scan_gap_at_one_k_point_ev": 2.083}, "mean_of_all_stacks": {"electron_barrier_ev": 3.335, "hole_barrier_ev": 1.93, "percent_with_a_gap": 100.0}, "partly_crystallised": false, "strongest_bragg_peak_of_the_cations": 0.193, "closest_pair_across_without_hydrogen": {"atoms": "S–O", "angstrom": 2.79}, "hydrogens_on_no_anion": 0, "oxygens_with_two_or_more_hydrogens": 1, "silicons_with_under_four_anions": 0, "quench_ps": 15.0, "structure_from_learned_potential": {"lattice_angstrom": [[11.0, 0.0, 0.0], [-5.5, 9.526, 0.0], [0.0, 0.0, 24.51]], "sites_fractional": [["Mo", 0.1832, 0.698, 0.0665], ["S", 0.8497, 0.3637, 0.0032], ["S", 0.8512, 0.3651, 0.1302], ["Mo", 0.3514, 0.0321, 0.0679], ["S", 0.017, 0.6975, 0.003], ["S", 0.0168, 0.6977, 0.1301], ["Mo", 0.184, 0.1983, 0.0664], ["S", 0.8515, 0.8651, 0.003], ["S", 0.8508, 0.8643, 0.1299], ["Mo", 0.3497, 0.5301, 0.0668], ["S", 0.0175, 0.198, 0.0029], ["S", 0.0176, 0.1983, 0.13], ["Mo", 0.5192, 0.8673, 0.0665], ["S", 0.1838, 0.5313, 0.003], ["S", 0.1807, 0.5305, 0.1293], ["Mo", 0.5173, 0.3648, 0.0669], ["S", 0.185, 0.0307, 0.0037], ["S", 0.1829, 0.0311, 0.13], ["Mo", 0.6859, 0.6974, 0.066], ["S", 0.3511, 0.3651, 0.0032], ["S", 0.3502, 0.3633, 0.1302], ["Mo", 0.8511, 0.0318, 0.0666], ["S", 0.5167, 0.6971, 0.0038], ["S", 0.5216, 0.7011, 0.1284], ["Mo", 0.6846, 0.1988, 0.0672], ["S", 0.3513, 0.8673, 0.0041], ["S", 0.351, 0.8644, 0.1304], ["Mo", 0.8503, 0.5306, 0.0666], ["S", 0.5168, 0.1979, 0.0037], ["S", 0.5179, 0.1993, 0.1306], ["Mo", 0.0167, 0.8632, 0.0667], ["S", 0.6833, 0.5295, 0.003], ["S", 0.6844, 0.5317, 0.13], ["Mo", 0.0162, 0.3638, 0.0663], ["S", 0.6851, 0.0341, 0.0036], ["S", 0.6852, 0.0327, 0.1305], ["O", 0.7448, 0.7128, 0.8726], ["O", 0.8947, 0.0571, 0.6253], ["O", 0.2175, 0.5824, 0.4146], ["Si", 0.2804, 0.4929, 0.283], ["O", 0.3796, 0.5685, 0.4986], ["O", 0.0298, 0.6008, 0.6305], ["O", 0.7117, 0.5851, 0.7751], ["La", 0.6268, 0.1017, 0.3285], ["O", 0.9514, 0.83, 0.7996], ["O", 0.6102, 0.9036, 0.7054], ["O", 0.7049, 0.8185, 0.786], ["Si", 0.136, 0.4134, 0.4182], ["O", 0.343, 0.7742, 0.8913], ["O", 0.4584, 0.8926, 0.3948], ["O", 0.5632, 0.472, 0.2664], ["O", 0.8546, 0.1243, 0.7342], ["La", 0.9583, 0.876, 0.6047], ["La", 0.495, 0.6792, 0.4178], ["Si", 0.3386, 0.3004, 0.4577], ["Si", 0.2895, 0.0711, 0.6039], ["O", 0.4381, 0.691, 0.5951], ["O", 0.6774, 0.6658, 0.48], ["Si", 0.2135, 0.2746, 0.5693], ["O", 0.2271, 0.0057, 0.5412], ["La", 0.8643, 0.106, 0.4532], ["O", 0.0591, 0.1749, 0.8055], ["O", 0.4736, 0.6344, 0.7321], ["O", 0.3679, 0.5782, 0.2273], ["O", 0.2644, 0.2131, 0.8781], ["O", 0.0566, 0.2085, 0.5457], ["Si", 0.9299, 0.1997, 0.7912], ["O", 0.4173, 0.4028, 0.6932], ["La", 0.6218, 0.7094, 0.2697], ["La", 0.2414, 0.756, 0.342], ["O", 0.0447, 0.337, 0.3639], ["Si", 0.9829, 0.3521, 0.3054], ["O", 0.5276, 0.2354, 0.3379], ["O", 0.8391, 0.3545, 0.3104], ["O", 0.1255, 0.489, 0.2798], ["O", 0.2718, 0.124, 0.7838], ["Si", 0.6478, 0.5019, 0.4796], ["O", 0.0492, 0.0802, 0.3386], ["O", 0.4994, 0.4168, 0.4422], ["La", 0.687, 0.2849, 0.5851], ["O", 0.6197, 0.4451, 0.5413], ["O", 0.7679, 0.4543, 0.6719], ["O", 0.2045, 0.4723, 0.7174], ["La", 0.3263, 0.0434, 0.88], ["O", 0.6253, 0.1294, 0.7576], ["La", 0.1297, 0.897, 0.7427], ["O", 0.6668, 0.6731, 0.3571], ["O", 0.9306, 0.7504, 0.5179], ["Si", 0.8382, 0.8066, 0.4874], ["Si", 0.0217, 0.4939, 0.5844], ["Si", 0.3186, 0.7653, 0.8259], ["O", 0.2097, 0.6083, 0.8051], ["Si", 0.2788, 0.9994, 0.4787], ["O", 0.1706, 0.5785, 0.5515], ["O", 0.9837, 0.3439, 0.6133], ["O", 0.3233, 0.3883, 0.7913], ["O", 0.8922, 0.8906, 0.4312], ["La", 0.6462, 0.9089, 0.5889], ["O", 0.2697, 0.3437, 0.2855], ["Si", 0.9275, 0.1869, 0.5869], ["Si", 0.7852, 0.7339, 0.8065], ["O", 0.6146, 0.8624, 0.903], ["O", 0.5911, 0.8971, 0.4831], ["La", 0.547, 0.5402, 0.6171], ["O", 0.4375, 0.0256, 0.4876], ["O", 0.5383, 0.0765, 0.8641], ["O", 0.9987, 0.6482, 0.3698], ["Si", 0.5649, 0.7911, 0.7556], ["Si", 0.349, 0.4698, 0.7329], ["O", 0.8978, 0.4647, 0.5435], ["Si", 0.2271, 0.2265, 0.816], ["O", 0.2017, 0.9474, 0.6465], ["O", 0.8309, 0.9196, 0.5277], ["La", 0.2909, 0.1682, 0.3306], ["O", 0.7627, 0.4933, 0.4428], ["O", 0.2542, 0.8653, 0.8126], ["O", 0.9335, 0.7364, 0.6838], ["O", 0.2975, 0.1391, 0.4407], ["O", 0.3805, 0.6099, 0.3273], ["Si", 0.6976, 0.0766, 0.7113], ["O", 0.9887, 0.3657, 0.7848], ["O", 0.9436, 0.2066, 0.2729], ["Si", 0.5349, 0.9862, 0.4495], ["La", 0.7127, 0.4712, 0.3405], ["O", 0.4746, 0.8907, 0.2781], ["O", 0.8366, 0.9246, 0.2759], ["La", 0.9557, 0.8306, 0.3458], ["O", 0.1844, 0.8594, 0.4457], ["O", 0.6674, 0.1316, 0.4289], ["O", 0.4671, 0.8209, 0.7954], ["O", 0.8023, 0.1495, 0.8359], ["O", 0.2409, 0.3417, 0.4217], ["O", 0.3204, 0.2908, 0.5219], ["O", 0.6853, 0.1264, 0.6515], ["O", 0.277, 0.4326, 0.5922], ["O", 0.0244, 0.5838, 0.7321], ["O", 0.7161, 0.7527, 0.6193], ["O", 0.6926, 0.3297, 0.8242], ["La", 0.5976, 0.3676, 0.7506], ["O", 0.7943, 0.1511, 0.5475], ["Si", 0.1068, 0.5079, 0.7579], ["O", 0.2159, 0.1705, 0.6142], ["Si", 0.3185, 0.5779, 0.5557], ["O", 0.8315, 0.6636, 0.2723], ["Si", 0.9115, 0.0687, 0.3097], ["La", 0.0123, 0.6081, 0.4629], ["O", 0.019, 0.3584, 0.4647], ["O", 0.4549, 0.1636, 0.607], ["O", 0.8043, 0.0567, 0.3585], ["O", 0.2006, 0.9331, 0.3198], ["Si", 0.6666, 0.1733, 0.8247], ["Si", 0.9265, 0.5876, 0.6808], ["H", 0.3439, 0.5225, 0.1945], ["H", 0.4531, 0.8913, 0.24], ["H", 0.866, 0.648, 0.2384], ["H", 0.4628, 0.4125, 0.262], ["H", 0.6586, 0.8077, 0.892], ["H", 0.8191, 0.726, 0.8967], ["H", 0.4419, 0.8016, 0.9001], ["H", 0.6585, 0.9472, 0.8815]]}, "structure_after_r2scan": {"lattice_angstrom": [[11.0, 0.0, 0.0], [-5.5, 9.526, 0.0], [0.0, 0.0, 24.51]], "sites_fractional": [["Mo", 0.184, 0.7113, 0.0597], ["S", 0.8508, 0.3777, 0.9962], ["S", 0.851, 0.3776, 0.124], ["Mo", 0.3506, 0.0448, 0.0604], ["S", 0.0167, 0.7106, 0.9961], ["S", 0.0177, 0.7113, 0.1238], ["Mo", 0.1838, 0.2114, 0.0599], ["S", 0.851, 0.8776, 0.9961], ["S", 0.851, 0.8779, 0.1239], ["Mo", 0.35, 0.5446, 0.061], ["S", 0.0177, 0.2113, 0.9959], ["S", 0.0172, 0.211, 0.1237], ["Mo", 0.5183, 0.879, 0.0597], ["S", 0.1844, 0.5443, 0.9963], ["S", 0.1817, 0.5446, 0.1237], ["Mo", 0.5175, 0.379, 0.0605], ["S", 0.1839, 0.0443, 0.9962], ["S", 0.1835, 0.0444, 0.1238], ["Mo", 0.6849, 0.7116, 0.0599], ["S", 0.3509, 0.3795, 0.9967], ["S", 0.35, 0.3765, 0.124], ["Mo", 0.8509, 0.0444, 0.0598], ["S", 0.5156, 0.709, 0.9975], ["S", 0.52, 0.714, 0.1236], ["Mo", 0.6847, 0.2112, 0.0602], ["S", 0.3509, 0.8792, 0.9961], ["S", 0.3511, 0.8779, 0.1237], ["Mo", 0.8507, 0.5443, 0.0602], ["S", 0.5178, 0.2123, 0.9966], ["S", 0.5179, 0.2116, 0.1239], ["Mo", 0.0171, 0.8774, 0.0601], ["S", 0.6841, 0.5444, 0.9966], ["S", 0.6848, 0.5454, 0.1241], ["Mo", 0.0172, 0.3776, 0.0599], ["S", 0.6848, 0.0453, 0.9961], ["S", 0.6847, 0.0448, 0.1239], ["O", 0.6966, 0.6442, 0.8647], ["O", 0.8955, 0.0593, 0.626], ["O", 0.2294, 0.5819, 0.4163], ["Si", 0.2865, 0.4946, 0.2858], ["O", 0.3825, 0.5672, 0.5028], ["O", 0.0293, 0.6004, 0.6333], ["O", 0.6727, 0.5422, 0.7623], ["La", 0.6323, 0.1058, 0.3312], ["O", 0.9127, 0.7782, 0.7978], ["O", 0.6162, 0.8948, 0.7027], ["O", 0.675, 0.7811, 0.7856], ["Si", 0.144, 0.4138, 0.4229], ["O", 0.3568, 0.7309, 0.8885], ["O", 0.464, 0.9045, 0.3985], ["O", 0.5681, 0.476, 0.267], ["O", 0.8526, 0.1243, 0.7332], ["La", 0.9684, 0.8865, 0.6079], ["La", 0.5017, 0.6818, 0.4218], ["Si", 0.3478, 0.3042, 0.4659], ["Si", 0.3017, 0.0887, 0.6201], ["O", 0.4422, 0.6954, 0.5979], ["O", 0.6877, 0.6751, 0.4834], ["Si", 0.2174, 0.2793, 0.5752], ["O", 0.2658, 0.0226, 0.5561], ["La", 0.879, 0.1113, 0.4527], ["O", 0.046, 0.1665, 0.8068], ["O", 0.4568, 0.6246, 0.7234], ["O", 0.3643, 0.5708, 0.2271], ["O", 0.2569, 0.2222, 0.8781], ["O", 0.0644, 0.215, 0.5478], ["Si", 0.9216, 0.1981, 0.7912], ["O", 0.3923, 0.385, 0.6935], ["La", 0.6238, 0.7135, 0.2732], ["La", 0.2526, 0.7595, 0.3449], ["O", 0.0503, 0.3315, 0.3691], ["Si", 0.9891, 0.3527, 0.3113], ["O", 0.5329, 0.2413, 0.3402], ["O", 0.8471, 0.3586, 0.3174], ["O", 0.1312, 0.49, 0.2855], ["O", 0.2666, 0.1278, 0.784], ["Si", 0.6564, 0.5108, 0.483], ["O", 0.0509, 0.0791, 0.3384], ["O", 0.5052, 0.4238, 0.447], ["La", 0.6854, 0.2828, 0.5829], ["O", 0.6257, 0.4506, 0.5444], ["O", 0.758, 0.4495, 0.6659], ["O", 0.1868, 0.4697, 0.7165], ["La", 0.3634, 0.0869, 0.8761], ["O", 0.6152, 0.1099, 0.7547], ["La", 0.1121, 0.875, 0.7524], ["O", 0.671, 0.6757, 0.3596], ["O", 0.9415, 0.7581, 0.5224], ["Si", 0.8514, 0.8137, 0.4897], ["Si", 0.0226, 0.4939, 0.5873], ["Si", 0.3185, 0.763, 0.8285], ["O", 0.1942, 0.6152, 0.8037], ["Si", 0.3041, 0.0093, 0.4921], ["O", 0.1732, 0.58, 0.5552], ["O", 0.9821, 0.3429, 0.6157], ["O", 0.303, 0.3887, 0.7907], ["O", 0.9083, 0.8913, 0.4323], ["La", 0.6516, 0.9077, 0.5853], ["O", 0.2769, 0.3462, 0.2907], ["Si", 0.9305, 0.1893, 0.5872], ["Si", 0.7448, 0.6823, 0.7995], ["O", 0.6408, 0.851, 0.901], ["O", 0.6036, 0.8991, 0.4823], ["La", 0.5553, 0.5446, 0.6231], ["O", 0.4682, 0.0431, 0.4966], ["O", 0.53, 0.0217, 0.8645], ["O", 0.0196, 0.6633, 0.3748], ["Si", 0.5494, 0.7768, 0.751], ["Si", 0.3293, 0.4617, 0.7305], ["O", 0.8988, 0.4653, 0.5461], ["Si", 0.2164, 0.2282, 0.8161], ["O", 0.2111, 0.9619, 0.6614], ["O", 0.8471, 0.9322, 0.5276], ["La", 0.2946, 0.1717, 0.3397], ["O", 0.7711, 0.5031, 0.4457], ["O", 0.2559, 0.8695, 0.8262], ["O", 0.9282, 0.7342, 0.6838], ["O", 0.3135, 0.1427, 0.4523], ["O", 0.3901, 0.6159, 0.3279], ["Si", 0.6961, 0.0667, 0.708], ["O", 0.9807, 0.3641, 0.7877], ["O", 0.9468, 0.2102, 0.2757], ["Si", 0.5501, 0.9955, 0.4524], ["La", 0.7133, 0.4736, 0.3441], ["O", 0.4927, 0.8911, 0.2791], ["O", 0.8415, 0.9269, 0.273], ["La", 0.9625, 0.8318, 0.3456], ["O", 0.2085, 0.8637, 0.4632], ["O", 0.6823, 0.1388, 0.4301], ["O", 0.4506, 0.8145, 0.7868], ["O", 0.7914, 0.1477, 0.8345], ["O", 0.2417, 0.3331, 0.4287], ["O", 0.3322, 0.2982, 0.5306], ["O", 0.68, 0.1185, 0.6492], ["O", 0.2787, 0.4366, 0.5982], ["O", 0.0011, 0.5728, 0.7337], ["O", 0.7234, 0.7553, 0.6161], ["O", 0.5958, 0.2596, 0.8266], ["La", 0.5485, 0.3152, 0.7377], ["O", 0.7999, 0.1546, 0.5466], ["Si", 0.0934, 0.5065, 0.7586], ["O", 0.2071, 0.1691, 0.6203], ["Si", 0.3216, 0.5793, 0.5598], ["O", 0.8366, 0.6616, 0.2743], ["Si", 0.9131, 0.0672, 0.3093], ["La", 0.0246, 0.6173, 0.4676], ["O", 0.0272, 0.3647, 0.469], ["O", 0.4638, 0.1997, 0.632], ["O", 0.8039, 0.0489, 0.3583], ["O", 0.2117, 0.9392, 0.3253], ["Si", 0.6376, 0.136, 0.823], ["Si", 0.9144, 0.5821, 0.6797], ["H", 0.3456, 0.5035, 0.1983], ["H", 0.4669, 0.8928, 0.2416], ["H", 0.8583, 0.6327, 0.2403], ["H", 0.4676, 0.4128, 0.2659], ["H", 0.6689, 0.7854, 0.8869], ["H", 0.7578, 0.625, 0.8862], ["H", 0.4594, 0.7797, 0.8949], ["H", 0.681, 0.9321, 0.8772]]}, "definitions": "The barrier for holes is the channel's valence edge less the insulator's, and that for electrons is the insulator's conduction edge less the channel's. By our own rule, the glass's valence edge passes over one filled level for every 20 anions, which in oxides usually puts it 0.2 to 0.7 eV under the highest, and with nitrogen can put it further. Its conduction edge passes over up to as many empty levels that are spread over fewer than ten atoms.", "run_times": ["r²SCAN and HSE06 on the channel in our DFT code, 2 runs (3 to 12 atoms): 8 to 30 s each on 16 vCPUs (AMD EPYC, Intel Xeon).", "melt, quench and vibrations of the glass with PET-MAD, 6 runs (112 atoms): 1,949 to 2,708 s each on 4 vCPUs (AMD EPYC).", "r²SCAN relaxation of the glass in our DFT code, 6 runs (112 atoms): 209 to 543 s each on 16 vCPUs (AMD EPYC).", "levels of the glass in our DFT code, once with HSE06 and twice with dielectric-dependent PBE0, 6 runs (112 atoms): 307 to 638 s each on 16 vCPUs (AMD EPYC).", "melt and quench of the film with PET-MAD, 16 runs (124 atoms): 899 to 2,274 s each on 4 vCPUs (AMD EPYC, Intel Xeon).", "relaxation of the sheet on the film with PET-MAD and D3, 16 runs (160 atoms): 466 to 1,308 s each on 4 vCPUs (AMD EPYC).", "r²SCAN+rVV10 relaxation of the stack in our DFT code, 16 runs (160 atoms): 60 to 204 s each on 16 vCPUs (AMD EPYC, Intel Xeon)."]}